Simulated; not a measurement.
{"formula": "AuRhS2", "space_group": "R-3m", "property": "surface energy and band edges", "of": {"face": "(0 1 -1 2)", "termination": "S, with AuRh at 0.65 Å beneath it as cut"}, "method": {"name": "r²SCAN on a slab, with HSE06 for the band edges that are marked so", "program": "dft", "known_error": "In our tests on ten faces, ionisation energies were on average 0.4 eV off in HSE06 and 0.8 in r²SCAN, and up to 1.1 and 1.7 too low (MgO), and seven faces' affinities 0.3 and 0.4 eV off on average, and up to 0.9 and 1.2; the surface energy is untested."}, "notes": ["The cut breaks 7.8 Rh–S (2.37 Å) bonds per nm², for the two new faces together.", "The slab is bare and stoichiometric. A learned potential (PET-OMat) chose its cut and starting positions, from which r²SCAN relaxed it, with its middle held. A reconstruction may have been missed.", "The values leave out spin–orbit coupling."], "structure": {"cell": {"a": 3.548, "c": 20.897}, "sites": [["Au", "3a", 0, 0, 0], ["Rh", "3b", 0, 0, 0.5], ["S", "6c", 0, 0, 0.1099]], "relaxed_in": "r²SCAN", "starting_structure": "a calculated one from the Open Quantum Materials Database", "slab": {"atoms": 28, "thickness_A": 20.6, "surface_cell": {"a": 3.55, "b": 7.26, "gamma": 90.0}}}, "values": {"surface_energy_J_per_m2": 0.64, "ionisation_energy_eV": 5.84, "electron_affinity_eV": 4.92, "ionisation_energy_hse06_eV": 6.23, "electron_affinity_hse06_eV": 4.62, "gap_at_face_eV": 0.92, "tensile_surface_stress_averaged_over_directions_N_per_m": 0.2, "outer_atoms_move_out_from_slab_middle_A": {"S": -0.12}}, "ground_state": {"method": "r²SCAN", "program": "dft", "energy_above_hull_meV_per_atom": 0, "magnetic_order": "none"}, "notes_on_the_results": {"notes": ["The band edges in HSE06 rest on its gap for the crystal, of 1.61 eV. In our tests on eight semiconductors of Ru or Ir, HSE06's gaps were 0.3 eV wider than measured on average, and r²SCAN's were the nearer in six.", "The remaining notes are on the crystal's structure and ground state.", "At its size, the gap in r²SCAN is typically 20 to 40% too narrow, by our tests, and can be under half the real one."]}, "run_times": {"this_property": ["The learned potential PET-OMat, first guess at the structure, which DFT may not use (4 atoms): 8 s on 4 vCPUs (Intel Xeon).", "The learned potential PET-OMat, screening and relaxations of candidate slabs, 3 runs (at most 128 atoms): from 27 s (1 face) to 3.0 min (12 faces) on 16 vCPUs, summing to 4.4 min.", "r²SCAN relaxation in a fixed cell, 6 runs (cell with vacuum): from 12 s (20 atoms, 15 k-points, 6 steps) to 79 s (72 atoms, 12 k-points, 5 steps) on 16 vCPUs (AMD EPYC), summing to 3.3 min.", "r²SCAN single point, 8 runs: from 8 s (4 atoms, 180 k-points) to 64 s (4 atoms, 3,024 k-points) on 4 vCPUs (AMD EPYC), summing to 3.0 min.", "r²SCAN single point, 8 runs (cell with vacuum): from 14 s (28 atoms, 20 k-points) to 2.5 min (36 atoms, 112 k-points) on 16 vCPUs (AMD EPYC), summing to 5.8 min.", "r²SCAN single point with band energies, 3 runs (cell with vacuum): from 27 s (28 atoms, 32 k-points, bands at 28 k-points) to 1.8 min (72 atoms, 16 k-points, bands at 20 k-points) on 16 vCPUs (AMD EPYC), summing to 2.9 min.", "r²SCAN single point with band energies, 2 runs (4 atoms, bands at 1 k-point): 4 s (100 k-points) and 5 s (256 k-points) on 4 vCPUs (AMD EPYC).", "HSE06 single point with band energies (4 atoms, 256 k-points, bands at 4 k-points): 20 s on 16 vCPUs (AMD EPYC).", "HSE06 single point, 3 runs (cell with vacuum): from 35 s (20 atoms, 15 k-points) to 2.6 min (48 atoms, 6 k-points) on 16 vCPUs (AMD EPYC), summing to 3.8 min.", "Together these used 5.7 vCPU-hours.", "These runs were for 4 cuts of its faces together."]}}